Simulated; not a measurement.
{"formula": "CuAuZn4", "space_group": "C2/m", "property": "electric field gradients and quadrupole couplings", "method": {"name": "r²SCAN", "program": "dft", "known_error": "These runs use's own PAW data, which differ from the ground state's."}, "notes": ["The gradients are for atoms at rest. Vzz is the tensor's principal value of largest size. A coupling is the size of eQVzz/h, for the isotope's tabulated quadrupole moment Q (Stone, IAEA, INDC(NDS)-0833, 2021). A site's number counts its element's sites in the structure's order.", "Spin–orbit coupling is left out, which can move the gradients at and beside Au. In our tests it moved some heavy elements' by next to nothing, and Bi's in Bi₂Se₃ by over half."], "caution": "Some of these results are doubtful; see the notes after them.", "structure": {"cell": {"a": 4.635, "b": 8.229, "c": 4.614, "beta": 106.76}, "sites": [["Cu", "2a", 0, 0, 0], ["Au", "2d", 0, 0.5, 0.5], ["Zn", "4g", 0, 0.3285, 0], ["Zn", "4h", 0, 0.1632, 0.5]], "relaxed_in": "r²SCAN", "starting_structure": "a calculated one from the Alexandria database"}, "values": {"sites": {"Cu": {"Vzz_1e21_V_per_m2": -1.93, "asymmetry": 0.85, "isotope": "63Cu", "quadrupole_coupling_size_MHz": 10.3, "highest_NQR_line_MHz": 5.71}, "Au": {"Vzz_1e21_V_per_m2": -3.05, "asymmetry": 0.67, "Vzz_axis": "towards a neighbouring Cu", "isotope": "197Au", "quadrupole_coupling_size_MHz": 40.4, "highest_NQR_line_MHz": 21.6}, "Zn1": {"Vzz_1e21_V_per_m2": 0.67, "asymmetry": 0.31, "isotope": "67Zn", "quadrupole_coupling_size_MHz": 1.98, "highest_NQR_line_MHz": 0.584}, "Zn2": {"Vzz_1e21_V_per_m2": 0.45, "asymmetry": 0.57, "isotope": "67Zn", "quadrupole_coupling_size_MHz": 1.32, "highest_NQR_line_MHz": 0.374}}}, "ground_state": {"method": "r²SCAN", "program": "dft", "energy_above_hull_meV_per_atom": 52, "magnetic_order": "none"}, "notes_on_the_results": {"notes": ["At Au, a coarser mesh of k-points changes the gradient by 9%.", "By Löwdin's projections in the DFT code, Au's d orbitals hold 9.76 electrons, and dxy + dx²−y² − (dxz + dyz)/2 − dz² is −0.01, with z along the axis of Vzz. These counts move charge from anions to cations, so they compare only between sites with like neighbours, and to about 0.03 electron. A positive imbalance makes Vzz more positive, but uneven p orbitals, which aren't counted, often outweigh it.", "The gradient at Au is less sure than the known error says. Those of linear gold(I) were 11 to 38% too small, and those of square-planar gold(III) up to 1.9 mm/s off, most of all where the measured one is near zero.", "At Cu, Zn1 and Zn2, a coarser mesh of k-points may change the gradient by up to a quarter, or by 0.04 × 10²¹ V/m² where it is small.", "Where the asymmetry is near 1, Vzz's sign and axis say little."]}, "run_times": {"this_property": ["r²SCAN single point with electric field gradients (6 atoms, 4,500 k-points): 87 s on 4 vCPUs (Intel Xeon).", "r²SCAN single point with electric field gradients on a coarser k-mesh as a check (6 atoms, 2,304 k-points): 72 s on 4 vCPUs (Intel Xeon).", "r²SCAN single point (6 atoms, 972 k-points): 30 s on 4 vCPUs (AMD EPYC).", "Together these used 13 vCPU-minutes."]}}